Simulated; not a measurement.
{"formula": "LaP2", "space_group": "Cc", "property": "Seebeck coefficient against doping and temperature", "of": {"carriers": "holes"}, "method": {"name": "Boltzmann equation at a constant relaxation time, on HSE06's bands with spin–orbit coupling, as our own script fitted them to its levels and r²SCAN's", "program": "The DFT code and BoltzTraP2 26.3.1", "known_error": "In our tests on 16 doped crystals with gaps under 1 eV in r²SCAN, it missed 66 measured coefficients by 20 μV/K in the median, and nine in ten by under 70."}, "notes": ["BoltzTraP2 interpolated the bands from 88 k-points that symmetry leaves distinct, and misses further points near the edges by about 4 meV.", "Each mass is that of one parabolic band with as many holes and the same conductivity or Seebeck coefficient. Those are of the holes alone, and count the undoped crystal's own among them.", "The values without an axis are for grains of all orientations side by side. In so low a symmetry the axes are the conductivity's principal ones, which are found anew at each doping and temperature.", "While one sign of carrier conducts, the coefficient depends on how the relaxation time changes with energy, and not on its length. The second set of values has scattering in proportion to the density of states, which in doped crystals missed measurements by more, nearly always falling short, and sometimes had the wrong sign.", "The highest power factor is sought among the dopings of 10¹⁷ to 10²¹ per cm³ that give the coefficient the carriers' own sign, and leave the Fermi level within 0.5 eV of the gap.", "Doping only moves the Fermi level in the static crystal's bands, which is crude at 10²¹ per cm³. Phonon drag and polarons are left out, and whether the crystal can be so doped or so heated isn't calculated."], "caution": "Some of these results are doubtful; see the notes after them.", "structure": {"cell": {"a": 12.598, "b": 14.035, "c": 8.88, "beta": 134.65}, "sites": [["La", "4a", 0, 0.0376, 0], ["La", "4a", 0.1034, 0.4572, 0.9107], ["La", "4a", 0.1765, 0.2279, 0.7529], ["La", "4a", 0.3802, 0.1919, 0.5569], ["P", "4a", 0.0638, 0.1332, 0.3556], ["P", "4a", 0.2045, 0.3794, 0.3185], ["P", "4a", 0.2941, 0.129, 0.146], ["P", "4a", 0.3135, 0.0347, 0.9538], ["P", "4a", 0.3213, 0.3722, 0.6551], ["P", "4a", 0.3954, 0.3691, 0.1049], ["P", "4a", 0.4619, 0.2444, 0.3068], ["P", "4a", 0.4651, 0.1152, 0.9607]], "relaxed_in": "r²SCAN", "starting_structure": "a measured one from the Crystallography Open Database"}, "values": {"net_doping_per_cm3": [1e+18, 1e+19, 1e+20, 1e+21], "seebeck_coefficient_microvolt_per_K": {"300 K": [445, 252, 97, 35], "600 K": [577, 381, 200, 73], "900 K": [436, 465, 276, 117]}, "seebeck_coefficient_with_scattering_by_density_of_states_microvolt_per_K": {"300 K": [384, 193, 30, -102], "600 K": [499, 302, 115, -48], "900 K": [274, 377, 187, 6]}, "seebeck_coefficient_by_axis_microvolt_per_K": {"best conducting": {"300 K": [450, 257, 101, 27], "600 K": [579, 383, 201, 66], "900 K": [466, 463, 273, 109]}, "second": {"300 K": [436, 242, 89, 44], "600 K": [570, 374, 195, 76], "900 K": [355, 463, 274, 128]}, "third": {"300 K": [448, 254, 98, 40], "600 K": [581, 385, 204, 81], "900 K": [474, 471, 284, 118]}}, "conductivity_over_relaxation_time_1e18_per_ohm_m_s": {"300 K": [0.036, 0.35, 2.7, 7.8], "600 K": [0.017, 0.17, 1.4, 5.8], "900 K": [0.01, 0.084, 0.77, 4.5]}, "conductivity_over_relaxation_time_by_axis_1e18_per_ohm_m_s": {"best conducting": {"300 K": [0.047, 0.47, 3.7, 11], "600 K": [0.023, 0.23, 1.9, 7.9], "900 K": [0.014, 0.11, 1.0, 6.0]}, "second": {"300 K": [0.034, 0.32, 2.3, 6.3], "600 K": [0.015, 0.15, 1.2, 4.8], "900 K": [0.0089, 0.071, 0.65, 3.8]}, "third": {"300 K": [0.028, 0.27, 2.1, 6.2], "600 K": [0.013, 0.13, 1.1, 4.7], "900 K": [0.0084, 0.067, 0.62, 3.7]}}, "undoped_seebeck_coefficient_microvolt_per_K": {"600 K": -445, "900 K": -452}, "undoped_seebeck_coefficient_with_scattering_by_density_of_states_microvolt_per_K": {"600 K": -573, "900 K": -488}, "undoped_seebeck_coefficient_by_axis_microvolt_per_K": {"best conducting": {"600 K": -422, "900 K": -443}, "second": {"600 K": -564, "900 K": -490}, "third": {"600 K": -304, "900 K": -409}}, "undoped_conductivity_over_relaxation_time_1e18_per_ohm_m_s": {"600 K": 0.00018, "900 K": 0.0096}, "undoped_conductivity_over_relaxation_time_by_axis_1e18_per_ohm_m_s": {"best conducting": {"600 K": 0.00023, "900 K": 0.012}, "second": {"600 K": 0.00019, "900 K": 0.011}, "third": {"600 K": 0.00012, "900 K": 0.0067}}, "undoped_carriers_of_each_sign_per_cm3": {"600 K": 2800000000000000.0, "900 K": 2e+17}, "fermi_level_below_the_valence_band_top_eV": {"300 K": [-0.07, -0.01, 0.09, 0.2], "600 K": [-0.23, -0.11, 0.02, 0.17], "900 K": [-0.43, -0.26, -0.08, 0.13]}, "conductivity_mass_in_electron_masses": {"300 K": [0.78, 0.8, 1.0, 3.6], "600 K": [1.6, 1.7, 2.0, 4.8], "900 K": [3.3, 3.4, 3.7, 6.3]}, "seebeck_mass_in_electron_masses": {"300 K": [0.69, 0.69, 0.75, 1.2], "600 K": [0.96, 0.96, 1.0, 1.3], "900 K": [1.3, 1.3, 1.3, 1.4]}, "highest_power_factor_over_relaxation_time_1e10_W_per_m_K2_s": {"300 K": 2.9, "600 K": 5.7, "900 K": 7.4}, "doping_at_that_power_factor_per_cm3": {"300 K": 4e+19, "600 K": 2e+20, "900 K": 4e+20}, "seebeck_coefficient_at_that_power_factor_microvolt_per_K": {"300 K": 149, "600 K": 170, "900 K": 182}, "gap_of_these_bands_eV": 1.02}, "ground_state": {"method": "r²SCAN", "program": "dft", "energy_above_hull_meV_per_atom": 0, "magnetic_order": "none"}, "notes_on_the_results": {"notes": ["The bands are r²SCAN's, corrected by a fit to HSE06's own levels at 35 k-points. Near the edges the fit misses a point that is left out of it by about 4 meV, on average.", "The bands have a gap of 1.02 eV, against a gap of 0.73 eV in r²SCAN with spin–orbit coupling. HSE06 places f bands only roughly, so these results would be unreliable if the narrow f bands of La lay near a band edge, which this calculation doesn't tell.", "Within 0.3 eV of their top, the valence bands have maxima at Γ (one valley), at a point near k = (0.4, 1, −0.27) (2 valleys, 0.27 eV lower), at a point near k = (1, 0.4, −0.5) (2 valleys, with one spin, 0.27 eV lower), at a point near k = (0, 0.53, 0) (2 valleys, with one spin, 0.29 eV lower) and further off at other points. Here k is in the reciprocal axes of the conventional cell. Valleys with a barrier of under 15 meV between them count as one. Where the coupling parts the spins, a valley that is named for a point may lie beside it.", "The undoped crystal's own electrons and holes change the coefficient by 10 μV/K or more up to 10¹⁸ per cm³ at 900 K, and the second set's often at heavier doping and lower temperature too. Those values hang on the gap, and on giving electrons and holes the same relaxation time.", "The undoped values hang on the gap, and the coefficient above all on the assumption that electrons and holes have the same relaxation time. At 600 K they hold only for a perfect crystal, since a real one's defects can outnumber so few carriers. At 300 K the gap is too wide for the sums to give them.", "The remaining notes are on the crystal's structure and ground state.", "At its size, the gap in r²SCAN is typically 20 to 40% too narrow, by our tests, and can be under half the real one."]}, "run_times": {"this_property": ["r²SCAN+SOC single point with band energies, 5 runs (24 atoms, 36 k-points): from 5.6 min (bands at 5 k-points) to 10 min (bands at 24 k-points) on 16 vCPUs (AMD EPYC), summing to 37 min.", "Gaussian-process model of a hybrid's correction to the bands, 3 runs: 1 to 2 s each on 4 vCPUs (AMD EPYC), summing to 4 s.", "HSE06+SOC single point with band energies, 3 runs (24 atoms, 8 k-points, light settings): from 49 min to 55 min (both of those: bands at 9 k-points) on 32 vCPUs (AMD EPYC), summing to 2.6 h.", "BoltzTraP2, band interpolation and Boltzmann transport (24 atoms, 30 bands, 88 irreducible k-points): 7 s on 4 vCPUs (AMD EPYC).", "BoltzTraP2, band interpolation and search for valleys (24 atoms, 30 bands, 88 irreducible k-points): 3 s on 4 vCPUs (AMD EPYC).", "Together these used 94 vCPU-hours."]}}